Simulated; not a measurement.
{"formula": "CePaO4", "space_group": "R-3m", "property": "effective masses", "method": {"name": "r²SCAN without spin–orbit coupling or phonons, as the bare bands' conductivity masses, averaged over each edge's carriers at 300 K", "program": "The DFT code and BoltzTraP2 26.3.1"}, "notes": ["A carrier's mass is the harmonic mean over directions.", "The distance to the next band is the least at one k-point, among the states within 0.1 eV of the edge.", "The moments are held in their order, which a real crystal may have lost at 300 K. Another order, even of nearly the same energy, can halve or double a heavy mass.", "Values are capped at 50 mₑ. A heavier mass is only rough, and the interpolation's noise can make it far too light.", "In reality an actinide's 5f bands are much changed by spin–orbit coupling and by correlation, which are left out, so the figures for any edge that is made of them are only a rough guide.", "The remaining notes are on the crystal's structure and ground state.", "Few compounds of Pa have been made, so a missing competing phase is likelier than usual.", "r²SCAN leaves the 4f electron of trivalent Ce at the Fermi level, which can make an insulator a metal. A partly filled 4f shell has several states in r²SCAN, and a calculation can end in one that is up to 0.1 eV per atom above the lowest.", "The ground state's two gaps alone don't show whether spin–orbit coupling has inverted the bands.", "Beside the open 4f shell of trivalent Ce, Eu or Yb, the gap in r²SCAN usually opens at the 4f levels, and was 4 to 8 times too narrow in our tests on five oxides.", "r²SCAN can choose the wrong magnetic order, or give one to a crystal that really has none."], "caution": "Some of these results are doubtful; see the notes after them.", "structure": {"cell": {"a": 3.902, "c": 18.916}, "sites": [["Ce", "3a", 0, 0, 0], ["Pa", "3b", 0, 0, 0.5], ["O", "6c", 0, 0, 0.1329], ["O", "6c", 0, 0, 0.3842]], "relaxed_in": "r²SCAN", "starting_structure": "a calculated one from the Alexandria database"}, "values": {"electron_mass_mₑ": 4.9, "electron_masses_by_direction_mₑ": {"in the ab plane": 3.3, "along c": "over 50"}, "electron_density_of_states_mass_mₑ": 15, "effective_density_of_conduction_states_at_300_K_per_cm3": 1.4e+21, "distance_to_the_next_conduction_band_of_its_spin_eV": 0.0, "hole_mass_mₑ": 24, "hole_masses_by_direction_mₑ": {"in the ab plane": 16, "along c": "over 50"}, "hole_density_of_states_mass_mₑ": 23, "effective_density_of_valence_states_at_300_K_per_cm3": 2.7e+21, "distance_to_the_next_valence_band_of_its_spin_eV": "over 3"}, "ground_state": {"method": "r²SCAN", "program": "dft", "energy_above_hull_meV_per_atom": 0, "magnetic_order": "antiferromagnetic", "kind_of_order_is_decided_in_this_method": false}, "notes_on_the_results": {"notes": ["Electrons: 3.31 mₑ in the ab plane and 86 along c, with a harmonic mean of 4.87. Their density-of-states mass, with all bands and valleys, is 14.5 mₑ. At the edge's own wavevector, the next band of its spin lies 0.02 eV higher. Among the states within 0.1 eV of the edge, that vertical distance falls to zero.", "Holes: 15.8 mₑ in the ab plane and 1400 along c, with a harmonic mean of 23.5. Their density-of-states mass, with all bands and valleys, is 22.5 mₑ. At the edge's own wavevector, the next band of its spin lies 3.78 eV lower. Among the states within 0.1 eV of the edge, that vertical distance falls to about 3.46 eV.", "The gap of these bands, 0.17 eV, is well under HSE06's, 2.19, so their edges may be other states than the real ones, or have other shapes.", "The conduction band may be cerium's 4f, which r²SCAN misplaces.", "The magnetic cell is twice as large as the crystal's primitive cell. That folds the bands, so the next band can be the same one, brought from another wavevector.", "The remaining notes are on the crystal's structure and ground state.", "The magnetic order is undecided, since the lowest states are too close to rank with confidence."], "on_the_method": {"known_error": "We have no test on magnets or on bands as narrow as its electrons' and holes', whose masses depend strongly on the functional, and whose real carriers often hop as small polarons."}}, "run_times": {"this_property": ["r²SCAN single point with band energies, 5 runs (12 atoms, 256 k-points, spin-polarised): from 13 s (bands at 49 k-points) to 33 s (bands at 320 k-points) on 16 vCPUs, summing to 2.0 min.", "r²SCAN single point with band energies (12 atoms, 256 k-points, bands at 1 k-point, spin-polarised): 36 s on 4 vCPUs (Intel Xeon).", "BoltzTraP2, band interpolation and Boltzmann transport (12 atoms, 10 bands, 332 irreducible k-points): 8 s on 4 vCPUs (Intel Xeon).", "Together these used 34 vCPU-minutes."]}}